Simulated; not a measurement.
{"step": "Si–Si + H₂ → Si–H + H–Si", "site": "a vacancy of O", "place": "1.9 Å into the amorphous Si₄O₅N₂ from interface 1, Si(001) under Si₄O₅N₂", "stack": "Si₄O₅N₂ on Si(001)", "series": ["the reactions of one O vacancy (at O231, a vacancy of O) in a stack of Si₄O₅N₂ on Si(001), by the reagent", "the step Si–Si + H₂ → Si–H + H–Si, at the O vacancy of amorphous Si₄O₅N₂ in a stack of Si₄O₅N₂ on Si(001), by its depth at interface 1, Si(001) under Si₄O₅N₂"], "model": "The clean cell has 236 atoms and is 11.5 × 11.5 Å in the plane. It repeats 18 Å of Si and 11 Å of amorphous Si₄O₅N₂, with no vacuum. In the plane the Si has r²SCAN's lattice constant (a = 5.444 Å). The film is one small, fully bonded network of about 2.4 g/cm³, which stands in for the glass. The channel's atoms with one, two and three bonds to O or N number 4, 4 and 1 at interface 1, and 4, 5 and 3 at interface 2. The cell is one of 48 networks that were annealed by switching bonds under a model of springs, with six H atoms on chosen sorts of site. The learned potential PET-MAD relaxed the lowest, and r²SCAN chose among eight for a low energy, a clean gap, a small field in the channel and a usual density. The cell was aged until 47 anneals and pushes with PET-MAD proposed nothing that r²SCAN put 0.01 eV lower. r²SCAN then relaxed its atoms and its period. A real interface has many local structures, and this is only one.", "method": "Plane-wave PAW DFT in our DFT code, with waves that fade out about a cutoff of 510 eV and end at 561, the one k-point (¼, ¼, ¼) and 0.01 eV of Gaussian smearing. A model of springs sketched routes for this step, with its possible partners and the sides from which they meet. A learned potential followed those, and proposed 2 routes. The meta-GGA r²SCAN took a single point at each one's top, and relaxed the ends of each, with all atoms free in a fixed lattice. It ran a climbing-image nudged elastic band of five inner images on 2 of them, and the one with about the lowest top is given, with a preference for the named bonds and for low ends. The screened hybrid HSE06 then relaxed that route's ends and band again. The values in the double range-separated hybrid HISS are single points on HSE06's structures. The values in r²SCAN+rVV10 and the GGA RPBE are single points on r²SCAN's structures. The periodic images of each stage's fitted dipole are removed by this study's own model of layered dielectrics. Every functional's start, top and end were solved with a search for lower electronic states. This is one step at one site of one model, and another mechanism can be lower. The energies have no vibrations, tunnelling or temperature.", "known_errors": "Against 10 measured activation energies of H₂'s reaction with dangling bonds and of the H's loss, with zero-point terms, HSE06 was 0.35 eV off on average (16% of their size). That missed our marks, but beat predicting no change between like cases. The others' mean misses were: HISS 0.36 eV (17%), r²SCAN 0.39 eV (18%). At the Si and Ge of a channel, its barriers counted from H₂ in the gas were on average 0.33 eV too low (21%), and its energies to free an H atom 0.48 eV too high (18%). Some of the measured barriers count from H₂ dissolved in the oxide, which could move that first error by 0.1 eV (6%) either way. Those are all in Si, SiGe, SiC or SiO₂, and no other material's, passivant's or step's energy was checked. In 162 cases drawn at random, a wider search from another seed found a top over 0.1 eV lower in r²SCAN for 11, by up to 1.05 eV (65% of its barrier). In 124 cases, VASP's r²SCAN barrier on the same structures differed by 0.01 eV on average (0.9%). A site alone was relaxed once from the clean stack's structure, with no search for lower forms. ", "conventions": "The reaction energy is the end's less the start's. Each is this route's own local minimum, with the reactants or the products side by side, and their lowest form can lie well under it. Atoms keep their numbers in the clean stack, but for added ones and the site's own H, which follow those, and z runs across the layers. Each near atom is given in one periodic image, so a bond may cross the cell's edge. An IAO charge is an atom's charge in our DFT code's intrinsic atomic orbitals.", "bonds_in_HSE06": {"broken": ["Si176–Si178", "H237–H238"], "formed": ["Si176–H237", "Si178–H238"]}, "barrier_eV": {"HSE06": 1.84, "HISS": 2.0, "r²SCAN": 1.77, "r²SCAN+rVV10": 1.77, "RPBE": 1.72}, "reverse_barrier_eV": {"HSE06": 2.17, "HISS": 2.36, "r²SCAN": 2.12, "r²SCAN+rVV10": 2.11, "RPBE": 2.06}, "reaction_energy_eV": {"HSE06": -0.33, "HISS": -0.36, "r²SCAN": -0.35, "r²SCAN+rVV10": -0.34, "RPBE": -0.34}, "eV over the neutral site alone and H₂ in the gas": {"start": {"HSE06": 0.43, "HISS": 0.38, "r²SCAN": 0.37, "r²SCAN+rVV10": 0.27, "RPBE": 0.74}, "top": {"HSE06": 2.27, "HISS": 2.38, "r²SCAN": 2.14, "r²SCAN+rVV10": 2.04, "RPBE": 2.46}, "end": {"HSE06": 0.1, "HISS": 0.02, "r²SCAN": 0.02, "r²SCAN+rVV10": -0.07, "RPBE": 0.4}}, "agreement_of_the_functionals": {"spread_of_the_barrier": "0.28 eV, or 15% of HSE06's barrier", "all_give_the_reaction_energy_one_sign": true}, "paths": {"HSE06": {"distance_along_it_angstrom": [0.0, 0.95, 1.03, 2.1, 3.33, 4.27, 5.37], "uncorrected_energy_eV": [0.0, 0.05, 0.06, 0.23, 1.84, 0.21, -0.33], "lengths_angstrom": {"Si176–Si178": [2.44, 2.44, 2.44, 2.46, 2.78, 3.14, 3.29], "Si176–H237": [2.81, 3.01, 2.99, 2.57, 1.83, 1.47, 1.45], "Si178–H238": [3.0, 2.7, 2.74, 2.44, 1.7, 1.5, 1.48], "H237–H238": [0.75, 0.74, 0.74, 0.74, 1.1, 1.86, 1.98]}}, "r²SCAN": {"distance_along_it_angstrom": [0.0, 0.36, 0.86, 1.91, 2.93, 3.89, 4.95], "uncorrected_energy_eV": [0.0, 0.01, 0.08, 0.35, 1.77, 0.15, -0.35], "lengths_angstrom": {"Si176–Si178": [2.44, 2.45, 2.46, 2.47, 2.78, 3.13, 3.3], "Si176–H237": [2.81, 2.73, 2.68, 2.46, 1.84, 1.47, 1.45], "Si178–H238": [3.01, 3.01, 2.81, 2.3, 1.71, 1.5, 1.47], "H237–H238": [0.75, 0.75, 0.74, 0.75, 1.1, 1.85, 1.99]}}}, "hydrogen's_vibrations_in_r²SCAN": {"moving_atoms_with_all_others_held": ["H237", "H238"], "harmonic_modes_per_cm": {"start": [333, 462, 488, 573, 633, 4296], "top": ["1193i", 630, 1083, 1138, 1543, 1920], "end": [735, 854, 920, 1118, 2214, 2325], "H₂ in the gas": [4437]}, "zero_point_energy_to_add_eV": {"barrier": {"H": -0.029, "D": -0.021}, "top_over_H₂_in_the_gas": {"H": 0.12, "D": 0.08}, "reverse_barrier": {"H": -0.115, "D": -0.081}, "reaction_energy": {"H": 0.086, "D": 0.061}}}, "rates": {"about": "Estimates as (kT/h) exp(−barrier/kT), with any zero-point term above, and with no entropy or tunnelling. They are for atoms that already lie as at that end, so the supply of a reactant isn't in them. A barrier under 0.15 eV has none, nor has a path with no top between its ends, or an end that is held or that lies over a dip. The isotope ratio is from the harmonic partition functions of the modes above. An error of 0.1 eV is a factor of 18 at 125 °C, and of 6 at 400 °C.", "forward at 125 °C": {"log10_per_second": {"HSE06": -10.0, "HISS": -12.0, "r²SCAN": -9.1, "r²SCAN+rVV10": -9.1, "RPBE": -8.5}, "spread_in_decades": 3.5, "rate_over_that_with_D_for_every_moving_H": 2.2}, "forward at 400 °C": {"log10_per_second": {"HSE06": -0.4, "HISS": -1.6, "r²SCAN": 0.1, "r²SCAN+rVV10": 0.1, "RPBE": 0.5}, "spread_in_decades": 2.1, "rate_over_that_with_D_for_every_moving_H": 2.0}, "reverse at 125 °C": {"log10_per_second": {"HSE06": -13.1, "HISS": -15.5, "r²SCAN": -12.5, "r²SCAN+rVV10": -12.3, "RPBE": -11.7}, "spread_in_decades": 3.8, "rate_over_that_with_D_for_every_moving_H": 2.8}, "reverse at 400 °C": {"log10_per_second": {"HSE06": -2.2, "HISS": -3.7, "r²SCAN": -1.9, "r²SCAN+rVV10": -1.8, "RPBE": -1.4}, "spread_in_decades": 2.3, "rate_over_that_with_D_for_every_moving_H": 2.0}}, "electrons_in_HSE06": {"gap of Si, eV": 1.13, "start": {"iao_charges": {"H237": 0.0, "H238": 0.02, "Si178": 1.08, "Si176": 1.3}}, "top": {"iao_charges": {"H237": 0.03, "H238": -0.17, "Si178": 1.25, "Si176": 1.28}, "localised orbitals over the valence edge of Si": [{"eV": -1.21, "spin": "both", "filling": 1.0, "largest_shares": {"H238": 0.13, "Si176": 0.07, "H237": 0.07, "N131": 0.04}}]}, "end": {"iao_charges": {"H237": -0.19, "H238": -0.17, "Si178": 1.26, "Si176": 1.46}}}, "ends_in_HSE06": {"start": [{"atom": "H237", "bonds_angstrom": {"H238": 0.748}}, {"atom": "H238", "bonds_angstrom": {"H237": 0.748}}, {"atom": "Si178", "bonds_angstrom": {"N128": 1.72, "N136": 1.728, "N131": 1.73, "Si176": 2.441}, "bond_angles_degrees": [90.4, 103.6, 105.2, 109.2, 110.3, 134.6]}, {"atom": "Si176", "bonds_angstrom": {"O191": 1.687, "O206": 1.692, "N135": 1.752, "Si178": 2.441}, "bond_angles_degrees": [90.8, 110.1, 110.5, 110.8, 111.5, 121.2]}], "end": [{"atom": "H237", "bonds_angstrom": {"Si176": 1.453}}, {"atom": "H238", "bonds_angstrom": {"Si178": 1.475}}, {"atom": "Si178", "bonds_angstrom": {"H238": 1.475, "N128": 1.688, "N136": 1.691, "N131": 1.745}, "bond_angles_degrees": [90.8, 100.8, 104.1, 107.2, 125.8, 131.5]}, {"atom": "Si176", "bonds_angstrom": {"H237": 1.453, "O206": 1.689, "O191": 1.689, "N135": 1.779}, "bond_angles_degrees": [98.5, 103.7, 109.4, 111.2, 114.0, 119.5]}]}, "near_atoms_in_HSE06_angstrom": {"start": {"H238": [1.03, -0.84, -0.81], "H237": [0.81, -0.53, -0.15], "Si178": [-0.12, 1.85, -0.13], "N136": [-0.5, 1.22, -1.69], "O202": [0.08, -1.71, 1.69], "N128": [-1.5, 1.75, 0.9], "Si115": [-0.88, -0.3, -2.42], "O199": [-1.71, -1.4, -1.45], "Si176": [1.76, 1.6, 1.41], "Si179": [-1.05, 1.46, 2.52], "Si157": [0.82, -2.87, 0.81], "O191": [2.65, 0.18, 1.48], "O213": [0.17, -3.11, -0.68], "O227": [-1.43, -0.03, 3.01], "N135": [0.68, 1.71, 2.78], "N131": [-0.14, 3.46, -0.76], "O222": [3.6, -0.52, -0.79], "Si180": [3.4, -1.12, 0.7], "Si100": [1.3, -0.56, -3.45], "N134": [2.54, -2.68, 0.67], "Si116": [-0.43, 2.86, -2.37], "Si109": [3.29, 0.19, -2.25], "Si149": [-2.85, 2.87, 0.63], "O206": [2.77, 2.96, 1.33], "H119": [3.25, -2.48, -2.27], "Si165": [-0.62, 4.76, 0.21], "O224": [2.95, 3.7, -1.1], "Si110": [3.28, 2.71, -2.37], "Si173": [0.92, 2.0, 4.47], "H144": [3.01, 0.93, 4.4], "Si169": [3.3, 4.23, 0.38]}, "top, those over 0.1 Å from the start": {"H238": [0.0, 0.0, 0.0], "H237": [0.8, 0.68, 0.34], "Si178": [-0.32, 1.66, -0.25], "N136": [-0.65, 1.24, -1.86], "Si176": [1.87, 1.63, 1.48], "O191": [2.73, 0.16, 1.6], "N131": [-0.17, 3.34, -0.74], "O222": [3.5, -0.48, -0.74], "O206": [2.85, 2.99, 1.4], "H144": [2.86, 0.68, 4.44]}, "end, those over 0.1 Å from the start": {"H238": [0.19, 0.49, 0.31], "H237": [1.75, 1.71, 0.17], "Si178": [-0.63, 1.57, -0.26], "N136": [-0.89, 1.19, -1.89], "N128": [-1.82, 1.73, 0.92], "Si115": [-0.99, -0.38, -2.56], "Si176": [2.1, 1.66, 1.57], "O191": [2.83, 0.15, 1.75], "O227": [-1.34, 0.0, 2.97], "N135": [0.71, 1.77, 2.68], "N131": [-0.24, 3.22, -0.69], "O222": [3.47, -0.46, -0.68], "Si180": [3.43, -1.12, 0.81], "Si109": [3.23, 0.2, -2.17], "Si149": [-3.02, 2.98, 0.68], "O206": [3.05, 3.05, 1.64], "Si165": [-0.57, 4.64, 0.2], "O224": [2.99, 3.61, -0.9], "Si110": [3.24, 2.7, -2.25], "H144": [2.72, 0.55, 4.44], "Si169": [3.43, 4.23, 0.52]}}, "other_routes_in_r²SCAN": ["Its top lies 0.18 eV over the given one's."], "run_times": ["r²SCAN relaxation in our DFT code (236 atoms): 60 s on 16 vCPUs (AMD EPYC).", "r²SCAN single point with a search for lower states in our DFT code, 5 runs (235 to 237 atoms): 93 to 363 s each on 16 vCPUs (AMD EPYC, Intel Xeon).", "sketches of the reaction's routes from a model of springs: 3 s on 2 vCPUs (AMD EPYC).", "searches for saddles and their ends with a learned potential, and not DFT (237 atoms): 29 s on one shared H100.", "r²SCAN single point in our DFT code, 2 runs (237 atoms): 37 to 38 s each on 16 vCPUs (AMD EPYC, Intel Xeon).", "r²SCAN relaxation of a reaction's end in our DFT code, 5 runs (235 to 237 atoms): 64 to 252 s each on 16 vCPUs (AMD EPYC, Intel Xeon).", "r²SCAN elastic band in our DFT code, 2 runs (237 atoms): 523 to 674 s each on 16 vCPUs (AMD EPYC).", "HSE06 relaxation in our DFT code (236 atoms): 245 s on 16 vCPUs (AMD EPYC).", "HSE06 single point with a search for lower states in our DFT code (236 atoms): 29 s on one H200.", "HSE06 relaxation of a reaction's end in our DFT code, 2 runs (237 atoms): 452 to 750 s each on 16 vCPUs (Intel Xeon).", "HSE06 elastic band in our DFT code (237 atoms): 3,120 s on 32 vCPUs (Intel Xeon).", "HSE06 single point with a search for lower states in our DFT code, 4 runs (235 to 237 atoms): 29 to 42 s each on one H100.", "HSE06 relaxation of a reaction's end in our DFT code (235 atoms): 22 s on one H100.", "HISS single point with a search for lower states in our DFT code, 4 runs (235 to 237 atoms): 50 to 65 s each on one H100.", "HISS single point with a search for lower states in our DFT code (236 atoms): 48 s on one H200.", "RPBE single point with a search for lower states in our DFT code, 5 runs (235 to 237 atoms): 61 to 206 s each on 16 vCPUs (AMD EPYC, Intel Xeon).", "r²SCAN+rVV10 single point with a search for lower states in our DFT code, 5 runs (235 to 237 atoms): 100 to 316 s each on 16 vCPUs (AMD EPYC, Intel Xeon).", "r²SCAN displacements of hydrogen in our DFT code, 3 runs (237 atoms): 205 to 336 s each on 16 vCPUs (AMD EPYC, Intel Xeon)."]}